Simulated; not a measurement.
{"molecule": "HfCl2(OMe)2", "what": "The cross section and rate for the ionisation of dichlorodimethoxohafnium by electrons, with its polarisability, in the gas", "formula": "C2H6Cl2HfO2", "ligands": {"OMe": "methoxo"}, "about": "Each species is calculated as one molecule in vacuum, in its lowest form found. Molecules are chosen to fill series, and some have never been made.", "series": ["The ions of MCl2(OMe)2, in the gas", "The ions of HfCl2X2, in the gas", "The ions of HfClₙ(OMe)2, in the gas", "The ions of HfCl₄₋ₙ(OMe)ₙ, in the gas", "The ions of HfCl2(OMe)ₙ, in the gas"], "method": {"structure": "The lowest form found of the neutral, a singlet, from starts that the learned potential OrbMol-v2 proposed. It was relaxed in ωB97X-D3(BJ), in PySCF.", "cross_section": "The binary-encounter-Bethe (BEB) model of Kim and Rudd (Phys. Rev. A 50, 3954), a formula with no fitted constant, on the binding and kinetic energies of Hartree–Fock orbitals from PySCF 2.15.1. Those are in def2-TZVP. The level with the largest share (76%) of the orbital that ωB97X-D3(BJ)'s ion lacks is moved to ωB97M-V's vertical ionisation energy, as is any that lies above that, and the others keep Hartree–Fock's energies, which are often too deep. The rates depend strongly on those levels, so they're rougher than the peak. It's the total over all the ions that a collision gives, but leaves out excitation followed by autoionisation. Orbitals of like energies are listed together. Atoms beyond Ne have that basis uncontracted, and SBKJC core potentials, after Huo and Kim (Chem. Phys. Lett. 319, 576). Ionisation from those cores is left out.", "on_G₀W₀'s_levels": "The same sum, on ωB97X-D3(BJ)'s orbitals in that basis, with their binding energies from PySCF's G₀W₀ (density-fitted, by analytic continuation), and with no level moved. Each estimates a band of the photoelectron spectrum, without spin–orbit coupling, though beyond about 20 eV a real band often breaks up into satellites. Levels that DFT puts deeper than 40 eV only keep DFT's energies, and are marked so. A level's make-up is Löwdin's, in the free atoms' orbitals.", "dipole_and_polarisability": "ωB97M-V without its VV10 term, in PySCF, with all electrons in x2c-TZVPPall and diffuse functions. The polarisability is the electronic part alone, from the dipole in small static fields."}, "checks_against_measurements": ["On 1 measured peak cross section of a transition metal's compound, BEB on Hartree–Fock's levels is off by 0.30 Å² (2.0%), but that is too few to judge. BEB on G₀W₀'s levels is off by 9.7%.", "The rates, and the cross sections away from the peak, aren't checked.", "On 23 measured first photoelectron bands of transition metals' compounds (mostly closed shells), G₀W₀ is off by a mean of 0.25 eV (2.6%) and at most 0.7 eV, which passes the limit of 5% that was set beforehand. Their deeper levels aren't checked.", "On 16 measured polarisabilities (of hydrides, halides, three metallocenes and OsO4), ωB97M-V is off by a mean of 0.31 Å³ (3.6%), which passes the limit of 6% that was set beforehand, as do its trends. It had no case like this one, so this counts as unchecked."], "vertical_ionisation_energy_eV": {"ωB97M-V": 10.73, "PBE0-D3(BJ)": 10.19, "r²SCAN-D4": 9.79, "B2GP-PLYP-D3(BJ)": 10.67, "CCSD(T)": 10.86}, "Hartree–Fock_orbitals_[binding_eV,kinetic_eV,electrons]": [[12.1, 28.4, 2], [12.2, 33.4, 2], [12.2, 39.4, 2, "moved to the ionisation energy"], [12.8, 28.0, 2], [12.8, 41.2, 2], [12.9, 35.1, 2], [13.3, 38.2, 4], [13.6, 28.1, 2], [14.0, 25.1, 2], [17.3, 36.8, 8], [17.7, 49.4, 4], [25.2, 44.2, 4], [28.8, 15.6, 4], [36.1, 71.4, 4], [46.4, 43.2, 6], [82.8, 33.1, 2], [307.3, 436.0, 4], [559.6, 794.4, 4]], "BEB_cross_section_Å²": {"12 eV": 0.125, "15 eV": 1.76, "20 eV": 5.56, "30 eV": 11.3, "50 eV": 16.3, "70 eV": 17.7, "100 eV": 17.5, "200 eV": 14.2, "500 eV": 8.48, "1000 eV": 5.17}, "its_peak": {"eV": 80, "Å²": 17.8}, "BEB_rate_coefficient_for_Maxwellian_electrons_m³_per_s": {"kT = 2 eV": {"value": 2.3e-16, "with_the_methods'_highest_and_lowest_ionisation_energies": [2.2e-16, 2.8e-16]}, "kT = 3 eV": {"value": 2.4e-15, "with_the_methods'_highest_and_lowest_ionisation_energies": [2.4e-15, 2.7e-15]}, "kT = 5 eV": {"value": 1.9e-14, "with_the_methods'_highest_and_lowest_ionisation_energies": [1.9e-14, 2e-14]}, "kT = 10 eV": {"value": 1.1e-13, "with_the_methods'_highest_and_lowest_ionisation_energies": [1.1e-13, 1.1e-13]}}, "on_G₀W₀'s_levels": {"G₀W₀_levels_[binding_eV,kinetic_eV,electrons,make-up]": [[11.1, 38.7, 4, "55% Cl 3p, 32% O 2p"], [11.1, 50.8, 2, "59% O 2p, 20% Cl 3p"], [11.7, 37.4, 4, "46% Cl 3p, 33% O 2p"], [11.9, 27.5, 2, "75% Cl 3p"], [12.2, 32.4, 4, "45% Cl 3p, 20% O 2p"], [12.6, 27.7, 2, "76% Cl 3p"], [13.0, 25.1, 2, "82% Cl 3p"], [16.0, 34.8, 8, "45% C 2p, 27% O 2p"], [16.2, 51.7, 4, "52% O 2p, 24% C 2p"], [22.5, 46.3, 4, "36% C 2s, 30% H 1s"], [24.1, 15.6, 4, "90% Cl 3s"], [30.8, 71.7, 4, "64% O 2s"], [42.0, 43.0, 6, "96% Hf 5p", "DFT's"], [74.1, 33.6, 2, "98% Hf 5s", "DFT's"], [281.3, 435.6, 4, "99% C 1s", "DFT's"], [523.3, 793.8, 4, "100% O 1s", "DFT's"]], "BEB_cross_section_Å²": {"12 eV": 0.284, "15 eV": 2.7, "20 eV": 7.25, "30 eV": 13.7, "50 eV": 19.1, "70 eV": 20.3, "100 eV": 19.9, "200 eV": 16.0, "500 eV": 9.43, "1000 eV": 5.73}, "its_peak": {"eV": 76, "Å²": 20.4}, "BEB_rate_coefficient_for_Maxwellian_electrons_m³_per_s": {"kT = 2 eV": 3.6e-16, "kT = 3 eV": 3.5e-15, "kT = 5 eV": 2.5e-14, "kT = 10 eV": 1.4e-13}, "agreement": "Its first level, at 11.05 eV, is 3% above ωB97M-V's vertical ionisation energy. Its peak is 15% above that on Hartree–Fock's levels, and its rate at kT = 3 eV is 43% above theirs."}, "in_ωB97M-V": {"dipole_moment_D": 3.94, "mean_polarisability_Å³": 15.3}, "atoms_in_ωB97X-D3(BJ)_Å": "Hf 0.000 0.000 0.000; Cl 2.331 -0.365 -0.128; Cl -0.476 2.276 0.417; C -1.311 -1.876 2.368; O -0.709 -1.050 1.409; H -0.542 -2.464 2.897; H -1.857 -1.264 3.105; H -2.020 -2.571 1.888; C -1.411 -0.954 -2.820; O -0.791 -0.501 -1.648; H -0.653 -1.324 -3.530; H -1.970 -0.132 -3.295; H -2.113 -1.774 -2.591", "run_times": ["ωB97X-D3(BJ) relaxations of a neutral species, with its vibrations, and its single points in four functionals and with spin–orbit coupling, and its ions at that structure, its Hartree–Fock orbitals and its dipole in small fields, in PySCF (13 atoms): 974 s on 8 vCPUs (AMD EPYC).", "ωB97X-D3(BJ) single points of a neutral and its cation, with the neutral's Hartree–Fock orbitals and G0W0 levels, in PySCF (13 atoms): 155 s on 8 vCPUs (AMD EPYC)."]}